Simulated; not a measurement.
{"formula": "NaScPuCl6", "space_group": "P-31c", "property": "band gap", "method": {"name": "HSE06, without phonons or spin–orbit coupling", "program": "dft", "known_error": "We have no test on such magnets, and in our tests on four magnetic dioxides of actinides HSE06 missed the measured gap by 0.3 eV on average."}, "notes": ["The least direct gap is taken within one spin.", "Spin–orbit coupling, which is left out, splits a partly filled f shell, and may change this gap markedly.", "The remaining notes are on the crystal's structure and ground state.", "A partly filled 5f shell has several states in r²SCAN, and a calculation can end in one that is up to 0.1 eV per atom above the lowest, with another gap and another ranking of the magnetic orders.", "r²SCAN puts the filled 5f levels of plutonium too high and the empty ones too low, so the real gap may be much wider than r²SCAN's, as it was by 1.5 to 2 eV in our tests of three dioxides.", "r²SCAN+rVV10 can choose the wrong magnetic order, or give one to a crystal that really has none."], "caution": "The crystal's structure or ground state is in some doubt; see the notes after the results.", "structure": {"cell": {"a": 6.767, "c": 11.946}, "sites": [["Na", "2b", 0, 0, 0], ["Sc", "2c", "1/3", "2/3", 0.25], ["Pu", "2d", "2/3", "1/3", 0.25], ["Cl", "12i", 0.0302, 0.3606, 0.1271]], "relaxed_in": "r²SCAN+rVV10", "starting_structure": "a calculated one from the Alexandria database"}, "values": {"band_gap_eV": 1.01, "gap_type": "indirect", "valence_top_at": "Γ", "conduction_bottom_at": "M", "least_direct_gap_eV": 1.07, "least_direct_gap_at": "M", "band_gap_with_spin_orbit_eV": null}, "ground_state": {"method": "r²SCAN+rVV10", "program": "dft", "energy_above_hull_meV_per_atom": 40, "band_gap_eV": 0.51, "band_gap_with_spin_orbit_eV": 0.45, "magnetic_order": "ferromagnetic", "kind_of_order_is_decided_in_this_method": false}, "notes_on_the_results": {"notes": ["Both edges belong to the majority spin.", "HSE06 with spin–orbit coupling isn't set up here for magnets. The change that the coupling makes in r²SCAN+rVV10 would leave a gap of 0.95 eV, but what it does to this partly filled shell there needn't hold in HSE06.", "The remaining notes are on the crystal's structure and ground state.", "The ground state's moments on plutonium are the spins alone, without the orbital moments that spin–orbit coupling brings. The real moments on plutonium, and their order, may be quite different, or they may vanish.", "The magnetic order is undecided, since the lowest states are too close to rank with confidence.", "A distortion to a lower symmetry strains the crystal by up to 1.7% and shifts atoms by up to 0.08 Å, which is averaged out in the structure that is given."]}, "run_times": {"this_property": ["HSE06 single point with band energies, 2 runs (18 atoms, 18 k-points, bands at 9 k-points, spin-polarised): 19 to 21 min each on 16 vCPUs (Intel Xeon).", "PBEsol+U single point, 2 runs (18 atoms, 12 k-points, spin-polarised): 32 to 76 s each on 4 vCPUs (Intel Xeon).", "PBEsol+U search for the lowest filling of the orbitals (18 atoms, 12 k-points, spin-polarised, light settings): 2.9 min on 4 vCPUs (Intel Xeon).", "Together these used 11 vCPU-hours."]}}